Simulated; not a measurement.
{"formula": "C12H12F6N4Si", "space_group": "P-1", "property": "spin–orbit splittings at the band edges", "method": {"name": "r²SCAN with spin–orbit coupling", "program": "dft", "known_error": "In our tests on 11 semiconductors with no atom heavier than tellurium, r²SCAN's split-off energies were typically 5% under the measured ones (in Carrier and Wei, arXiv:cond-mat/0403409), while its gaps are usually too narrow, and its spin splittings have had only one test against measurement (Sakano et al., arXiv:1205.3005)."}, "notes": ["The bands, and so the gap, were made self-consistent with spin–orbit coupling, with no atom moved.", "The crystal has an inversion, which with time reversal keeps every level twofold, so no band's spins are split.", "Coordinates of k are in the reciprocal axes of the conventional cell.", "The remaining notes are on the crystal's structure and ground state.", "In a crystal of molecules, the gap in r²SCAN+rVV10 was typically 35 to 45% narrower than by G₀W₀ in our tests."], "values": {"r²SCAN_gap_without_the_coupling_eV": 3.69, "r²SCAN_gap_with_the_coupling_eV": 3.69, "valence_top_at": "zone-boundary point k = (0.5, 0.5, 0)", "conduction_bottom_at": "zone-boundary point k = (0, 0, 0.5)", "valence_spin_splitting_meV": 0, "valence_spin_splitting_coefficient_α_eV_Å": 0, "conduction_spin_splitting_meV": 0, "conduction_spin_splitting_coefficient_α_eV_Å": 0}, "structure": {"cell": {"a": 6.392, "b": 6.799, "c": 8.633, "alpha": 86.41, "beta": 71.95, "gamma": 61.34}, "sites": [["Si", "1a", 0, 0, 0], ["C", "2i", 0.0528, 0.608, 0.6027], ["C", "2i", 0.1097, 0.4775, 0.3306], ["C", "2i", 0.1633, 0.5835, 0.4337], ["C", "2i", 0.3191, 0.8554, 0.4375], ["C", "2i", 0.4901, 0.9006, 0.3266], ["C", "2i", 0.5006, 0.611, 0.2166], ["N", "2i", 0.3277, 0.6737, 0.366], ["N", "2i", 0.4008, 0.2529, 0.8077], ["H", "2i", 0.0904, 0.6928, 0.6842], ["H", "2i", 0.1894, 0.4646, 0.1989], ["H", "2i", 0.1921, 0.9353, 0.5581], ["H", "2i", 0.2567, 0.2613, 0.9081], ["H", "2i", 0.4423, 0.5332, 0.8642], ["H", "2i", 0.4575, 0.9715, 0.6716], ["F", "2i", 0.0063, 0.2454, 0.0296], ["F", "2i", 0.0183, 0.0451, 0.8029], ["F", "2i", 0.3175, 0.8535, 0.9431]], "relaxed_in": "r²SCAN+rVV10", "starting_structure": "a measured one from the Crystallography Open Database"}, "ground_state": {"method": "r²SCAN+rVV10", "program": "dft", "energy_above_hull_meV_per_atom": 191, "magnetic_order": "none"}, "notes_on_the_results": {"notes": ["Without the coupling, neither edge is a threefold level that lies clear of the other bands, so no split-off energy is given."]}, "run_times": {"this_property": ["r²SCAN single point, 2 runs (35 atoms): 6 s (32 k-points) and 10 s (140 k-points) on 16 vCPUs (AMD EPYC).", "r²SCAN single point with band energies, 2 runs (35 atoms, 32 k-points): 9 s (bands at 46 k-points) and 17 s (bands at 155 k-points) on 16 vCPUs (AMD EPYC).", "r²SCAN+SOC single point with band energies (35 atoms, 32 k-points, with a search for the band edges over many further k-points): 20 s on 16 vCPUs (AMD EPYC).", "Together these used 17 vCPU-minutes."]}}